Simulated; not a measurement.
{"formula": "Ta3N5", "space_group": "Cmcm", "property": "thermal expansion", "method": {"name": "the quasi-harmonic approximation to first order (Grüneisen's relation), by finite displacements in r²SCAN", "program": "The DFT code for the forces and stresses, with our own scripts for the phonons and their sums", "known_error": "In our test of r²SCAN on 31 insulators without moments, mostly simple and all bonded in three dimensions, the mean coefficient near 300 K was typically 9% from the measured one, and nine in ten were within 20%, while the seven whose axes were compared, all uniaxial, were typically 1 × 10⁻⁶/K off along an axis and 4 at worst, which a crystal that expands more may exceed."}, "notes": ["The phonons are frozen waves at 5 special wavevectors, in supercells of up to 64 atoms, with the crystal pulled and pushed by up to 0.8%.", "The modes and the stiffness are kept as at 0 K, so above 300 K a real crystal's coefficient usually rises further than these do.", "The full quasi-harmonic approximation, which lets the crystal soften as it swells, tends to overshoot in insulators. Here it takes each frequency as a straight line in the strain, which raised its value by 1 to 8% in our test on seven cubic crystals.", "Left out are defects, melting and other changes of phase, and any anharmonicity beyond the modes' shift with strain.", "A mean coefficient is over the directions, and at one temperature unless a range is named. The bulk moduli are Reuss's bound. Those at 0 and 300 K are the static lattice's at those temperatures' volumes, so they have only the softening that comes from swelling. The modes are grouped by frequency, and their Grüneisen parameters are weighted by heat capacity. Those, the thermal pressures and any compliances are at the volume of 0 K with zero-point motion, and the mean coefficient is the thermal pressure over three times the modulus there.", "The values leave out spin–orbit coupling.", "The remaining notes are on the crystal's structure and ground state.", "The gap in r²SCAN is typically 20 to 30% too narrow, by our tests."], "structure": {"cell": {"a": 3.873, "b": 10.261, "c": 10.296}, "sites": [["Ta", "4c", 0, 0.1968, 0.25], ["Ta", "8f", 0, 0.1333, 0.56], ["N", "4c", 0, 0.763, 0.25], ["N", "8f", 0, 0.047, 0.1188], ["N", "8f", 0, 0.3079, 0.0741]], "relaxed_in": "r²SCAN", "starting_structure": "a measured one from the Crystallography Open Database"}, "values": {"mean_linear_expansion_at_300_K_1e-6_per_K": 4.1, "expansion_by_axis_at_300_K_1e-6_per_K": {"a": 5.0, "b": 1.2, "c": 5.9}, "thermal_pressure_by_axis_at_300_K_MPa_per_K": {"a": 3.4, "b": 2.4, "c": 3.5}, "compliances_at_0_K_per_TPa": {"S11": 3.62, "S22": 3.23, "S33": 2.97, "S12": -1.49, "S13": -1.04, "S23": -0.42}, "mean_linear_expansion_by_temperature_1e-6_per_K": {"100 K": 1.9, "200 K": 3.2, "300 K": 4.1, "400 K": 4.6, "500 K": 4.9, "700 K": 5.3, "1000 K": 5.5, "1300 K": 5.6}, "mean_linear_expansion_from_300_to_1000_K_1e-6_per_K": 5.1, "fully_quasi_harmonic_expansion_at_300_K_1e-6_per_K": 4.2, "mean_gruneisen_parameter_at_300_K": 1.33, "mean_frequency_by_third_of_the_modes_cm-1": {"lowest": 135, "middle": 357, "highest": 703}, "gruneisen_parameter_by_third_of_the_modes": {"lowest": 1.5, "middle": 1.1, "highest": 1.4}, "part_of_mean_expansion_by_third_of_the_modes_1e-6_per_K": {"lowest": 2.0, "middle": 1.2, "highest": 0.9}, "thermal_pressure_at_300_K_MPa_per_K": 3.1, "zero_point_swelling_percent_of_volume": 0.49, "volume_at_300_K_Å3_per_atom": 12.88, "density_at_300_K_g_per_cm3": 9.88, "static_bulk_modulus_GPa": 259, "bulk_modulus_at_0_K_GPa": 254, "bulk_modulus_at_300_K_GPa": 252, "heat_capacity_at_constant_pressure_at_300_K_J_per_K_mol_atoms": 18.2, "specific_heat_at_300_K_J_per_g_K": 0.237}, "measured": ["Measured: density 9.85 g/cm³.", "Measured: volume 12.82 Å³/atom (diffraction)."], "ground_state": {"method": "r²SCAN", "program": "dft", "energy_above_hull_meV_per_atom": 0, "magnetic_order": "none"}, "notes_on_the_results": {"notes": ["As a check, a set that samples the zone more coarsely (3 special wavevectors, in supercells of up to 64 atoms) gives a mean coefficient of 4.1 × 10⁻⁶/K and a mean Grüneisen parameter of 1.33. Along an axis the two sets' coefficients differ by up to 0.2 × 10⁻⁶/K. Both sets were chosen by the learned potentials PET-OMAD and PET-MAD, which give 0.4 and 4.2 × 10⁻⁶/K for the mean coefficient, on structures that the potentials relaxed and DFT didn't.", "In the coarser set of wavevectors, the Grüneisen parameters of the groups of modes differ by up to 0.04, and their mean frequencies by up to 1%.", "Modes with a negative Grüneisen parameter cancel 5% of what the rest adds to the mean coefficient. In the coarser set that share is 5%.", "In DFT the crystal passes our test of stability at the wavevectors that give these numbers, near the volume that zero-point motion gives it. It is stable throughout the zone in the learned potentials PET-OMAD, PET-MAD and PET-OMat, on structures that the potentials relaxed and DFT didn't.", "A separate calculation of its harmonic spectrum, by frozen waves, found no imaginary mode at its own wavevectors."]}, "run_times": {"this_property": ["The learned potential PET-OMAD, relaxation, and quasi-harmonic phonons in supercells (16-atom unit cell): 4.0 min on 4 vCPUs (AMD EPYC).", "The learned potential PET-MAD, relaxation, and quasi-harmonic phonons in supercells (16-atom unit cell): 4.2 min on 4 vCPUs (AMD EPYC).", "The learned potential PET-OMat, relaxation, and quasi-harmonic phonons in supercells (16-atom unit cell): 3.0 min on 4 vCPUs (AMD EPYC).", "r²SCAN single point, 32 runs (16 atoms, 108 k-points): 8 to 25 s each on 4 vCPUs (AMD EPYC), summing to 6.0 min.", "r²SCAN single point, 312 runs: from 14 s (32 atoms, 64 k-points) to 2.6 min (64 atoms, 36 k-points) on 16 vCPUs, summing to 3.8 h.", "Together these used 62 vCPU-hours."]}}